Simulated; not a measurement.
{"formula": "SiC", "space_group": "P3m1", "property": "point defect", "of": {"defect": "interstitial C"}, "method": {"name": "HSE06 supercell at one k-point, with the atoms held where r²SCAN left them after a search in PBEsol, and corrected for its size", "program": "VASP 6.6.1, with our DFT code for the band gap and the permittivities, and pydefect 0.10.1 for the correction", "known_error": "This sort of defect wasn't checked systematically, but donors' levels deeper than 0.1 eV were 0.3 eV from measured ones on average, and anion vacancies' 0.5 eV."}, "notes": ["Charges from +4 to −2 were calculated, in a supercell of 120 atoms whose images lie 10.7 Å apart. There, at one mean-value k-point, away from Γ, VASP relaxed 32 defect structures with PBEsol, and then, with r²SCAN, the best at each charge that the defect held. A relaxation stops, often at its first step in the second functional, once it is predicted to gain under 4 meV more in the first or 8 meV in the second, and that gain is counted. One that runs out of steps may have up to 50 meV left. The size correction (after Kumagai and Oba) uses a static permittivity of 9.8 to 10.2 by axis.", "Each charge's spin was chosen at a k-point that splits degenerate levels, and in PBEsol unless another came close there, so a higher one may be the true one. Only its likeliest places were calculated, so a lower one may have been missed. Only the nearest neighbours are listed, so longer bonds may be left out.", "The remaining notes are on the crystal's structure and ground state.", "The gap in r²SCAN is typically 20 to 30% too narrow, by our tests."], "caution": "Some of these results are doubtful; see the notes after them.", "values": {"host_band_gap_eV": 2.63, "stable_charges": [2, 1, 0, -1], "transition_levels": [{"charges": "+2/+1", "above_valence_band_eV": 0.72, "below_conduction_band_eV": 1.91}, {"charges": "+1/0", "above_valence_band_eV": 1.5, "below_conduction_band_eV": 1.13}, {"charges": "0/-1", "above_valence_band_eV": 2.46, "below_conduction_band_eV": 0.18}]}, "structure": {"cell": {"a": 3.078, "c": 12.593}, "sites": [["Si", "1a", 0, 0, 0], ["Si", "1a", 0, 0, 0.4005], ["Si", "1b", "1/3", "2/3", 0.2001], ["Si", "1b", "1/3", "2/3", 0.6005], ["Si", "1c", "2/3", "1/3", 0.8003], ["C", "1a", 0, 0, 0.15], ["C", "1a", 0, 0, 0.5509], ["C", "1b", "1/3", "2/3", 0.3505], ["C", "1b", "1/3", "2/3", 0.7505], ["C", "1c", "2/3", "1/3", 0.9503]], "relaxed_in": "r²SCAN", "starting_structure": "a calculated one from the Materials Project"}, "ground_state": {"method": "r²SCAN", "program": "our DFT code", "energy_above_hull_meV_per_atom": 0, "magnetic_order": "none"}, "notes_on_the_results": {"notes": ["VASP then ran HSE06 on four of the defect's structures and on the perfect cell, with the atoms held. Those are the states that were stable in r²SCAN or might become so, and the hybrid hasn't tested any other charge. The valence-band top is the perfect cell's highest level, moved by r²SCAN's step from its k-point to the true top, and the gap of 2.6 eV is HSE06's by our DFT code.", "As the Fermi level rises through the gap, the defect's charge goes from +2 to +1, then 0, then −1. (+2/+1) lies 0.72 eV above the valence-band top and 1.91 eV below the conduction-band bottom. (+1/0) lies 1.50 eV above the valence-band top and 1.13 eV below the conduction-band bottom. (0/−1) lies 2.46 eV above the valence-band top and 0.18 eV below the conduction-band bottom.", "Counting from the valence-band top, the study from r²SCAN's energies, in the same gap, has (+2/+1) at 0.86 eV; (+1/0) at 1.58 eV; (0/−1) at 2.59 eV.", "At a charge of +2, it has 1 C at 1.28 Å. At a charge of +1, with one unpaired electron and 66% of the atoms' spin on two C, it has 1 C at 1.32 Å. At a charge of 0, with two unpaired electrons and 68% of the atoms' spin on two C, it has 1 C at 1.36 Å, and one C atom has moved 0.7 Å away from it. At a charge of −1, with one unpaired electron and 55% of the atoms' spin on one C, it has 1 C at 1.42 Å.", "At a charge of +2, HSE06 leaves a force of 1.4 eV/Å, net of any in the perfect cell, on an atom, so that state might gain up to some tenths of an eV by relaxing.", "HSE06 often makes so wide a gap too narrow, by a few tenths of an eV or, in the widest, by over 2 eV, so levels may lie further from one edge or both than is given, and one just inside the true gap may be missed.", "Another form of this crystal is 1 meV per atom lower, so this one may be unstable to a distortion that this supercell can't hold.", "The remaining notes are on the crystal's structure and ground state.", "Another structure of this formula is level with the crystal within the error of its estimate. The estimate rests on a stored DFT result in VASP's r²SCAN, shifted by a fit to the scale of our DFT code's r²SCAN. Only the shift depends on a structure that a learned potential relaxed."]}, "run_times": {"this_property": ["Our DFT code, r²SCAN single point (10 atoms, 144 k-points): 7 s on 4 vCPUs (AMD EPYC).", "Our DFT code, HSE06 single point with band energies (10 atoms, 144 k-points, bands at 1 k-point): 27 s on 16 vCPUs (AMD EPYC).", "Our DFT code, r²SCAN single point with band energies (10 atoms, 225 k-points, bands at 4 k-points): 5 s on 4 vCPUs (AMD EPYC).", "Our DFT code, r²SCAN DFPT Γ-point phonons, permittivity and Born charges with their ground state (10 atoms, 144 k-points, further k-points of its own for the field's response): 15 s on 16 vCPUs (AMD EPYC).", "pydefect, finite-size charge corrections, 33 runs: 2 to 3 s each on 4 vCPUs (AMD EPYC), summing to 82 s.", "Its runs, timed or not, include those on the perfect crystal, and the semilocal search for the defect's structures."]}}